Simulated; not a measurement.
{"material": "amorphous Ti₇₅La₂₅ oxide", "family": "optical oxide films and glasses", "design": {"base": "Ti", "second": "La", "second_percent": 25, "third": null, "third_percent": 0, "fourth": null, "fourth_percent": 0}, "nominal_atomic_percent": {"La": 8.7, "O": 65.22, "Ti": 26.09}, "method": "One cell of this glass, which learned potentials quenched from the melt and DFT then relaxed. One cell's values scatter about the glass's. Springs kept the hot anions from pairing. So fast a quench leaves more disorder than a real glass has, and the composition may really crystallise or unmix. VASP then calculated the cells in r²SCAN+rVV10 at one k-point, without spin. A cell counts as relaxed if no force is over 0.15 eV/Å. A learned potential proposes how the ions follow a strain or a field, and directions in which it slides are pinned. That can leave one cell's modulus a fifth too high. The moduli are Voigt's averages, an upper bound. Neighbours are counted within 1.32 times the cation's usual distance to its three nearest anions, and their means are over the cations. The mean bond length averages each kind of bond's median. The formation energy is from the elements' crystals and molecules, whose runs had their own cutoff and k-meshes, with no correction. The electrons' responses are plain r²SCAN's. The spectrum is of independent electrons on a finer mesh, with the empty bands raised by HSE06's shift. Tauc's line is fitted where α is 30,000 to 200,000 per cm, and no gap is given where it ends well below the cells' lowest transitions. The index is at 633 nm, from ε∞ in a finite field, with that spectrum's dispersion.", "check_against_measurements": {"summary": "Against measurements on dense films and bulk glasses of oxides and oxynitrides, this method's mean error, and its root-mean-square error in a change, were: density 1% low and 5% (45 cases); Young's modulus 18% low and 21% (29 cases); index 1% high and 3% (34 cases); dielectric constant κ 3% low and 37% (76 cases); Tauc gap 13% low and 23% (31 cases, and 1 with no value). Over amorphous materials of all sorts, they were 1% high and 2% for 50 bond lengths, and 1% high and 13% for 53 coordination numbers. No formation energy or thermal conductivity was compared.", "properties": {"density": {"bar": "met", "least_change_taken_as_resolved": "12%"}, "Young's modulus": {"bar": "missed, with an error in a change of 21% (23% among films), against a bar of 11% and 64% for predicting no change", "least_change_taken_as_resolved": "26%"}, "refractive index": {"bar": "missed, with an error in a change of 4.1% among films, against a bar of 3.5% and 19% for predicting no change", "least_change_taken_as_resolved": "7%"}, "dielectric constant κ": {"bar": "missed, with an error in a change of 37% (45% among films), against a bar of 15% and 90% for predicting no change", "least_change_taken_as_resolved": "57%"}, "Tauc gap": {"bar": "missed, with an error in a change of 23%, against a bar of 9% and 39% for predicting no change", "least_change_taken_as_resolved": "26%"}, "mean bond length": {"bar": "missed, with an error in a change of 2.7% among films, against a bar of 2% and 22% for predicting no change", "least_change_taken_as_resolved": "4%"}, "mean coordination number": {"bar": "missed, with an error in a change of 13% (15% among films), against a bar of 10% and 69% for predicting no change", "least_change_taken_as_resolved": "17%"}}}, "atoms_in_the_cell": {"La": 8, "O": 64, "Ti": 26}, "density_g_per_cm3": 4.547, "youngs_modulus_gpa": 91.239, "mean_coordination": 6.176, "mean_bond_length_angstrom": 2.114, "formation_energy_ev_per_atom": -3.448, "bulk_modulus_gpa": 72.105, "shear_modulus_gpa": 35.388, "failures": [], "structure_from_the_learned_potential": {"cubic_cell_side_angstrom": 10.752, "positions_angstrom": {"La": [[4.301, 7.482, 2.077], [9.185, 9.245, 9.28], [2.429, 9.951, 10.092], [6.854, 1.979, 9.163], [6.472, 0.026, 2.433], [10.687, 2.267, 7.984], [0.736, 3.34, 4.59], [6.554, 4.154, 1.835]], "O": [[1.079, 5.65, 2.95], [0.608, 3.348, 1.994], [4.784, 1.918, 3.178], [2.026, 1.099, 3.89], [2.64, 7.91, 3.68], [10.096, 1.355, 0.84], [9.795, 7.839, 7.307], [8.976, 0.564, 7.993], [4.012, 0.873, 9.757], [6.488, 8.296, 2.348], [0.62, 1.467, 5.995], [5.537, 2.528, 0.384], [0.094, 7.503, 5.189], [1.093, 6.618, 7.987], [2.588, 7.122, 10.403], [8.206, 7.564, 0.167], [8.96, 2.934, 9.438], [4.631, 9.713, 6.634], [8.208, 8.09, 4.12], [10.192, 1.197, 3.45], [6.446, 3.582, 4.46], [2.073, 4.072, 10.619], [2.991, 2.411, 1.391], [3.282, 5.435, 8.527], [5.448, 6.917, 0.003], [9.571, 4.654, 6.334], [3.787, 5.224, 1.456], [4.181, 10.341, 4.234], [0.107, 9.432, 0.215], [3.006, 3.871, 3.746], [5.565, 5.788, 3.198], [7.564, 9.294, 6.626], [8.082, 6.041, 2.504], [8.756, 6.001, 8.791], [1.647, 0.383, 1.391], [6.819, 0.363, 4.737], [9.019, 4.054, 1.137], [1.761, 9.623, 5.671], [2.775, 7.485, 6.416], [7.357, 5.88, 5.505], [4.209, 4.798, 6.082], [8.585, 2.253, 5.907], [0.472, 9.49, 3.224], [6.823, 3.786, 7.246], [4.117, 10.203, 1.643], [4.396, 8.725, 8.972], [0.923, 9.466, 8.273], [4.371, 2.076, 5.852], [4.691, 3.25, 8.778], [1.454, 4.426, 6.476], [9.442, 4.021, 3.582], [7.684, 2.012, 2.209], [1.437, 1.601, 9.7], [6.379, 0.677, 7.218], [5.644, 6.134, 8.377], [8.686, 9.808, 1.815], [5.162, 7.821, 4.75], [0.05, 4.57, 8.836], [6.782, 10.398, 9.559], [7.098, 8.1, 8.635], [9.655, 10.19, 5.497], [10.148, 7.32, 2.312], [7.229, 4.82, 10.302], [10.706, 5.707, 0.297]], "Ti": [[3.92, 2.494, 10.352], [2.437, 4.334, 2.036], [7.804, 4.015, 5.699], [6.061, 9.537, 8.149], [8.927, 8.537, 5.701], [1.394, 5.583, 9.915], [3.321, 0.793, 2.615], [10.097, 5.853, 7.553], [3.687, 8.758, 5.207], [10.489, 10.346, 1.704], [9.963, 5.367, 2.227], [9.166, 4.575, 10.09], [2.639, 5.65, 6.84], [1.134, 2.028, 0.677], [1.03, 8.333, 6.92], [5.22, 0.442, 5.633], [4.62, 3.252, 4.541], [5.183, 4.541, 7.642], [0.816, 7.616, 3.551], [0.714, 0.123, 4.75], [8.16, 0.524, 6.291], [4.195, 6.993, 9.421], [7.061, 6.621, 9.755], [6.663, 6.841, 4.165], [9.41, 2.418, 2.356], [8.286, 7.914, 1.994]]}}, "structure_relaxed_by_dft": {"cubic_cell_side_angstrom": 10.727, "positions_angstrom": {"La": [[4.275, 7.447, 2.065], [9.147, 9.27, 9.239], [2.413, 9.927, 10.077], [6.864, 1.986, 9.119], [6.436, 0.029, 2.388], [10.692, 2.293, 7.956], [0.735, 3.332, 4.594], [6.527, 4.138, 1.819]], "O": [[1.069, 5.639, 2.959], [0.609, 3.347, 2.003], [4.764, 1.914, 3.184], [2.025, 1.108, 3.887], [2.634, 7.894, 3.667], [10.056, 1.35, 0.869], [9.755, 7.831, 7.304], [8.957, 0.595, 7.952], [3.979, 0.888, 9.67], [6.461, 8.266, 2.327], [0.624, 1.444, 5.983], [5.565, 2.41, 0.413], [0.084, 7.476, 5.193], [1.078, 6.602, 7.956], [2.581, 7.128, 10.402], [8.189, 7.558, 0.153], [8.962, 2.924, 9.434], [4.619, 9.698, 6.604], [8.176, 8.081, 4.099], [10.177, 1.2, 3.478], [6.446, 3.575, 4.432], [2.041, 4.035, 10.592], [2.989, 2.396, 1.388], [3.248, 5.427, 8.539], [5.436, 6.908, 10.72], [9.586, 4.627, 6.315], [3.795, 5.163, 1.433], [4.161, 10.31, 4.202], [0.097, 9.402, 0.215], [2.991, 3.868, 3.743], [5.546, 5.759, 3.196], [7.539, 9.282, 6.614], [8.066, 6.025, 2.485], [8.698, 5.961, 8.748], [1.635, 0.39, 1.406], [6.799, 0.364, 4.705], [9.002, 4.02, 1.151], [1.76, 9.593, 5.65], [2.783, 7.463, 6.421], [7.378, 5.874, 5.478], [4.219, 4.805, 6.072], [8.58, 2.248, 5.843], [0.475, 9.466, 3.218], [6.852, 3.783, 7.204], [4.077, 10.152, 1.614], [4.38, 8.721, 8.95], [0.919, 9.433, 8.258], [4.373, 2.095, 5.86], [4.739, 3.3, 8.819], [1.485, 4.344, 6.517], [9.405, 4.02, 3.599], [7.652, 2.013, 2.258], [1.362, 1.551, 9.686], [6.367, 0.679, 7.179], [5.63, 6.135, 8.339], [8.658, 9.792, 1.816], [5.148, 7.798, 4.74], [0.047, 4.583, 8.826], [6.781, 10.396, 9.54], [7.073, 8.096, 8.607], [9.628, 10.15, 5.479], [10.116, 7.308, 2.319], [7.211, 4.8, 10.287], [10.672, 5.696, 0.306]], "Ti": [[3.952, 2.475, 10.348], [2.42, 4.324, 2.047], [7.831, 4.0, 5.632], [6.04, 9.536, 8.123], [8.89, 8.504, 5.683], [1.396, 5.566, 9.89], [3.296, 0.771, 2.611], [10.057, 5.856, 7.533], [3.674, 8.736, 5.21], [10.466, 10.323, 1.695], [9.929, 5.362, 2.23], [9.144, 4.563, 10.078], [2.646, 5.612, 6.843], [1.125, 2.038, 0.676], [1.023, 8.311, 6.9], [5.198, 0.458, 5.59], [4.62, 3.257, 4.528], [5.225, 4.532, 7.611], [0.811, 7.601, 3.549], [0.702, 0.127, 4.736], [8.144, 0.528, 6.251], [4.179, 6.989, 9.394], [7.046, 6.608, 9.709], [6.644, 6.828, 4.153], [9.373, 2.408, 2.375], [8.256, 7.904, 1.972]]}}, "run_times": ["melt and quench on the learned potential PET-MAD-S 1.6 (with VASP's single points, to correct its pressure), 6 runs (98 to 103 atoms): 4,573 to 11,417 s each on 4 vCPUs (AMD EPYC, Intel Xeon).", "r²SCAN+rVV10 relaxation in VASP, 6 runs (98 to 103 atoms): 588 to 1,511 s each on 16 vCPUs (AMD EPYC).", "r²SCAN response to a field in VASP, 4 runs (98 to 103 atoms): 1,563 to 3,011 s each on 16 vCPUs (AMD EPYC, Intel Xeon).", "r²SCAN+rVV10 force constants in VASP, 4 runs (98 to 103 atoms): 1,050 to 1,510 s each on 16 vCPUs (AMD EPYC, Intel Xeon).", "r²SCAN+rVV10 elastic constants in VASP, 5 runs (98 to 103 atoms): 1,342 to 2,448 s each on 16 vCPUs (AMD EPYC, Intel Xeon).", "HSE06 levels in VASP, 4 runs (98 to 103 atoms): 226 to 562 s each on 16 vCPUs (AMD EPYC, Intel Xeon).", "r²SCAN optical spectrum in VASP, 4 runs (98 to 103 atoms): 1,031 to 1,670 s each on 16 vCPUs (AMD EPYC).", "r²SCAN+rVV10 elastic constants in VASP, with no result: 3,242 s on 16 vCPUs (AMD EPYC)."]}